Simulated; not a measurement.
{"conductor": "Rh (fcc)", "boundary": "Σ3 (111)[1-10] symmetric tilt boundary (the coherent twin)", "disorientation_deg": 60.0, "guest": "O", "series": ["The resistance that guests add to the Σ3 (111)[1-10] symmetric tilt boundary of Rh (fcc)", "The resistance that O adds to conductors' grain boundaries"], "method": "Landauer transmission at zero bias between two semi-infinite perfect crystals, from plane-wave PAW DFT in our DFT code, in r²SCAN, PBEsol and LAK (the meta-GGA of Lebeda, Aschebrock and Kümmel), all on one structure. The junction's potential comes from a slab of 70 atoms, with about 15 Å or more of each crystal, k-points that span 38 Å or more, a Gaussian smearing of 0.1 eV and no search for lower electronic states. Each crystal's potential comes from a bulk run of its own. The plane waves fade out smoothly around 540 eV in r²SCAN, 510 eV in PBEsol and 570 eV in LAK. The conductance per area, G, is averaged over the electrons' energies at 300 K, with the atoms at rest, and is summed over 745 inequivalent k-points in r²SCAN, which the program refined. With G₁ and G₂ the perfect crystals' ballistic conductances, the specific resistance is 1/G − (1/G₁ + 1/G₂)/2, a formula that takes the arriving electrons' directions to be randomised. 1 fΩ m² is 10⁻¹⁵ Ω m². Those sizes and methods are of the cell with 5.33 guests per nm². The clean boundary has the same cutoffs, in its own repeat.", "structure_found_by": "The clean boundary is flat, ordered and at 0 K. 3,485 trials on interatomic potentials, ranked by the learned potential PET-MAD, proposed its forms. r²SCAN relaxed the best in a periodic bicrystal, whose boundaries are about 13 Å apart, and this is the lowest that ended soundly, or the simplest that ties with it. It was then set between two perfect crystals at r²SCAN's lattice, which were held at the offset of that bicrystal's grains, and r²SCAN relaxed the 20 Å between them again, in a slab with about 7 Å or more of each. At 1.33 guests per nm², a learned potential proposed the guest's sites, r²SCAN relaxed 6 of them, and the lowest sound one was taken. Each denser cell starts from that site in a smaller repeat, with no new search, so it needn't be the lowest form at its coverage, and whether it would form wasn't calculated. Every cell was relaxed as a bicrystal with guests at one of its two boundaries, whose grains could part and slide, and then between perfect crystals as the clean one was. The guests are an ordered array, and not a random one. The dilute guest had no moment over 0.1 μB, so no cell has spin.", "tests": "On 15 ordered grain boundaries in 11 conductors, 25 Å of each crystal in the slab changed the resistance by at most 0.5%. Relaxing a region about 10 Å thicker around each of those boundaries changed its resistance by at most 2%. As a second code, SIESTA with TBtrans repeated 200 of our smaller ordered boundaries in PBEsol, on the same structures and by the same formula. Of those, 95 had a guest, and 183 were drawn at random. It gave no result on 2 more. Our DFT code's whole resistance differed from SIESTA's by a median 1.3%, and by at most 20%. In seven null tests, in which the guest was the host's own atom in a shaken supercell, the resistance came within 1.5% of the clean boundary's, and our margin for a real change is twice that. Without the refined run, what the guests add in the main method moved by a median 0.2% of the clean boundary's resistance, and by at most 3%, in 51 cells of 19 cases. A null test at copper's coherent twin was then 3.6% off, so without that run the margin is 7% at a boundary that reflects under a tenth.", "lab_check": "We found no usable measurement of what a known amount of an impurity adds to a boundary's resistance. On elemental metals' clean boundaries this method missed its lab check, as in earlier studies, since real polycrystals resisted up to several times as much.", "the_dilute_site": {"about": "In r²SCAN, PBEsol and RPBE, on r²SCAN's structures, scaled to each method's lattice, at a fixed length and at 0 K. A negative energy favours the boundary over the guest's lowest site in the bulk. In 20 tests, twice the area moved such an energy by about 0.04 eV on average (3 to 6% of the mean size), and by 0.2 eV at most. The lab check above isn't of these energies.", "sort": "an added atom", "distance_from_the_boundary's_plane_A": 1.63, "segregation_energy_eV": {"r²SCAN": -0.04, "PBEsol": -0.04, "RPBE": -0.03}}, "by_coverage": [{"guests_per_nm2": 1.33, "guests'_spacing_along_their_rows_and_between_those_A": [9.3, 8.1], "doubts": ["Some of these results are doubtful; see the notes after them."], "results": {"r²SCAN": {"specific_resistance_fOhm_m2": 0.153, "conductance_per_fOhm_m2": 1.652, "perfect_crystal's_ballistic_conductance_per_fOhm_m2": 2.21, "percent_of_channels_reflected": 25.3, "program's_estimate_of_the_k_sum's_error_in_the_conductance_percent": 0.6}, "PBEsol": {"specific_resistance_fOhm_m2": 0.155, "conductance_per_fOhm_m2": 1.642, "perfect_crystal's_ballistic_conductance_per_fOhm_m2": 2.2, "percent_of_channels_reflected": 25.4, "program's_estimate_of_the_k_sum's_error_in_the_conductance_percent": 0.7}, "LAK": {"specific_resistance_fOhm_m2": 0.149, "conductance_per_fOhm_m2": 1.679, "perfect_crystal's_ballistic_conductance_per_fOhm_m2": 2.24, "percent_of_channels_reflected": 25.0, "program's_estimate_of_the_k_sum's_error_in_the_conductance_percent": 0.7}}, "clean_boundary's_specific_resistance_fOhm_m2": {"r²SCAN": 0.0736, "PBEsol": 0.078, "LAK": 0.0672}, "added_resistance_fOhm_m2": {"r²SCAN": 0.0795, "PBEsol": 0.0769, "LAK": 0.0816}, "added_as_percent_of_the_clean": {"r²SCAN": 108, "PBEsol": 99, "LAK": 121}, "agreement": "All 3 methods with a value have it raise the resistance, by 99% to 121%.", "in_r²SCAN": {"guest's_neighbours_within_1.25_times_its_shortest_bonds_A": {"Rh": [1.91, 1.91, 1.91, 1.92]}, "widening_over_the_clean_boundary_A": 0.09, "grains'_slide_from_the_start_A": 0.0, "largest_change_in_a_distance_under_3.5_A_from_the_start_A": 0.02, "guest's_Bader_charge_e": -0.87}, "notes_on_the_results": {"doubts": ["In r²SCAN and PBEsol and LAK this cell or the clean one lacks the second, refined self-consistent run, so their difference is less sure."]}}, {"guests_per_nm2": 3.2, "guests'_spacing_along_their_rows_and_between_those_A": [4.7, 6.7], "doubts": ["Some of these results are doubtful; see the notes after them."], "results": {"r²SCAN": {"specific_resistance_fOhm_m2": 0.287, "conductance_per_fOhm_m2": 1.354, "perfect_crystal's_ballistic_conductance_per_fOhm_m2": 2.21, "percent_of_channels_reflected": 38.8, "program's_estimate_of_the_k_sum's_error_in_the_conductance_percent": 0.7}, "PBEsol": {"specific_resistance_fOhm_m2": 0.281, "conductance_per_fOhm_m2": 1.359, "perfect_crystal's_ballistic_conductance_per_fOhm_m2": 2.2, "percent_of_channels_reflected": 38.3, "program's_estimate_of_the_k_sum's_error_in_the_conductance_percent": 0.6}, "LAK": {"specific_resistance_fOhm_m2": 0.293, "conductance_per_fOhm_m2": 1.351, "perfect_crystal's_ballistic_conductance_per_fOhm_m2": 2.24, "percent_of_channels_reflected": 39.6, "program's_estimate_of_the_k_sum's_error_in_the_conductance_percent": 0.6}}, "clean_boundary's_specific_resistance_fOhm_m2": {"r²SCAN": 0.0736, "PBEsol": 0.078, "LAK": 0.0672}, "added_resistance_fOhm_m2": {"r²SCAN": 0.213, "PBEsol": 0.203, "LAK": 0.226}, "added_as_percent_of_the_clean": {"r²SCAN": 289, "PBEsol": 261, "LAK": 335}, "agreement": "All 3 methods with a value have it raise the resistance, by 261% to 335%.", "in_r²SCAN": {"guest's_neighbours_within_1.25_times_its_shortest_bonds_A": {"Rh": [1.91, 1.92, 1.92, 1.92]}, "widening_over_the_clean_boundary_A": 0.24, "grains'_slide_from_the_start_A": 0.0, "largest_change_in_a_distance_under_3.5_A_from_the_start_A": 0.35, "guest's_Bader_charge_e": -0.87}, "notes_on_the_results": {"doubts": ["In r²SCAN and PBEsol and LAK this cell or the clean one lacks the second, refined self-consistent run, so their difference is less sure."]}}, {"guests_per_nm2": 5.33, "guests'_spacing_along_their_rows_and_between_those_A": [4.7, 4.0], "doubts": ["Some of these results are doubtful; see the notes after them."], "results": {"r²SCAN": {"specific_resistance_fOhm_m2": 0.486, "conductance_per_fOhm_m2": 1.067, "perfect_crystal's_ballistic_conductance_per_fOhm_m2": 2.22, "percent_of_channels_reflected": 51.9, "program's_estimate_of_the_k_sum's_error_in_the_conductance_percent": 0.7}, "PBEsol": {"specific_resistance_fOhm_m2": 0.468, "conductance_per_fOhm_m2": 1.087, "perfect_crystal's_ballistic_conductance_per_fOhm_m2": 2.21, "percent_of_channels_reflected": 50.9, "program's_estimate_of_the_k_sum's_error_in_the_conductance_percent": 0.8}, "LAK": {"specific_resistance_fOhm_m2": 0.507, "conductance_per_fOhm_m2": 1.048, "perfect_crystal's_ballistic_conductance_per_fOhm_m2": 2.23, "percent_of_channels_reflected": 53.1, "program's_estimate_of_the_k_sum's_error_in_the_conductance_percent": 0.8}}, "clean_boundary's_specific_resistance_fOhm_m2": {"r²SCAN": 0.0736, "PBEsol": 0.078, "LAK": 0.0672}, "added_resistance_fOhm_m2": {"r²SCAN": 0.412, "PBEsol": 0.39, "LAK": 0.439}, "added_as_percent_of_the_clean": {"r²SCAN": 560, "PBEsol": 500, "LAK": 654}, "agreement": "All 3 methods with a value have it raise the resistance, by 500% to 654%.", "in_r²SCAN": {"guest's_neighbours_within_1.25_times_its_shortest_bonds_A": {"Rh": [1.92, 1.93, 1.93, 1.93]}, "widening_over_the_clean_boundary_A": 0.45, "grains'_slide_from_the_start_A": 0.0, "largest_change_in_a_distance_under_3.5_A_from_the_start_A": 0.3, "guest's_Bader_charge_e": -0.87}, "notes_on_the_results": {"doubts": ["In r²SCAN and PBEsol and LAK this cell or the clean one lacks the second, refined self-consistent run, so their difference is less sure."]}}], "the_boundary": {"about": "In r²SCAN, for the clean boundary in the periodic bicrystal. A bond joins atoms within 3.24 Å. An atom is disturbed if its neighbours lie, as a root mean square, over a tenth of the shortest bond from their places in either grain. So small an energy is sensitive to the k-points. ", "lattice_constants_A": [3.801, 3.801, 3.801], "energy_J_m2": 0.133, "excess_volume_A3_per_A2": 0.0, "repeat's_area_A2": 6.3, "the_boundary's_plane_is": "a mirror", "disturbed_atoms_per_nm2": 16.0, "net_bonds_missing_per_nm2": 0.0, "shortest_distances_A": {"bicrystal": {"Rh–Rh": 2.68}, "bulk": {"Rh–Rh": 2.69}}}, "structure_at_5.33_guests_per_nm2": {"guest's_place_among_the_atoms_between_counted_from_0": 12, "repeat_in_the_plane_A": [[4.0312, 2.3274, 0.0], [-4.0312, 2.3274, 0.0]], "lower_crystal": {"fills_the_heights_below_A": 3.269, "vectors_A": [[1.3437, -2.3274, 0.0], [2.6874, 0.0, 0.0], [1.3437, -0.7758, 2.1943]], "atoms_A": [["Rh", 0.669, 3.491, 6.561]]}, "atoms_between_A": [["Rh", 3.359, 1.941, 4.373], ["Rh", -2.018, 1.936, 4.373], ["Rh", 0.666, 1.941, 4.373], ["Rh", 2.013, 1.163, 6.536], ["Rh", 0.669, 3.491, 6.581], ["Rh", -0.675, 1.163, 6.581], ["Rh", -0.688, 2.722, 8.76], ["Rh", 0.682, 0.395, 8.76], ["Rh", 2.013, 2.7, 8.76], ["Rh", 3.495, 2.019, 10.968], ["Rh", -2.019, 1.779, 10.969], ["Rh", 0.53, 2.019, 10.968], ["O", 2.013, 1.164, 11.862], ["Rh", 0.669, 3.491, 13.441], ["Rh", -0.674, 1.163, 13.448], ["Rh", 2.013, 1.163, 13.781], ["Rh", -2.019, 1.91, 15.789], ["Rh", 0.644, 1.954, 15.789], ["Rh", 3.382, 1.954, 15.789], ["Rh", -0.681, 2.719, 17.974], ["Rh", 0.675, 0.392, 17.974], ["Rh", 2.013, 2.708, 17.974], ["Rh", 0.669, 3.491, 20.158], ["Rh", -0.675, 1.164, 20.159], ["Rh", 2.013, 1.164, 20.184], ["Rh", 3.357, 1.94, 22.363], ["Rh", 0.669, 1.94, 22.363], ["Rh", -2.018, 1.939, 22.363]], "upper_crystal": {"fills_the_heights_above_A": 23.465, "vectors_A": [[-1.3437, 2.3274, 0.0], [-2.6874, 0.0, 0.0], [-1.3437, 0.7758, 2.1943]], "atoms_A": [["Rh", 0.669, 3.492, 20.174]]}}, "notes_on_the_results": {"doubts": ["In r²SCAN the guest hardly binds to this boundary, if at all, so it wouldn't gather there. Its site lies 1.6 Å from the plane."]}, "run_times": ["r²SCAN relaxation between two leads, in our DFT code, 2 runs (15 to 46 atoms): 10 to 191 s each on 16 vCPUs (AMD EPYC, Intel Xeon 6975P-C).", "r²SCAN relaxation of a bicrystal and its third vector, in our DFT code, 2 runs (144 to 145 atoms): 71 to 137 s each on 32 vCPUs (AMD EPYC, AMD EPYC 9755).", "r²SCAN relaxation between two leads, in our DFT code, 2 runs (76 to 169 atoms): 185 to 761 s each on 32 vCPUs (AMD EPYC 9755).", "r²SCAN transmission in our DFT code, in which at least one calculation stopped for want of memory: 908 s on 32 vCPUs (AMD EPYC).", "r²SCAN transmission in our DFT code (265 atoms): 575 s on one H100.", "PBEsol transmission in our DFT code, in which at least one calculation stopped for want of memory (265 atoms): 656 s on 32 vCPUs (AMD EPYC).", "PBEsol transmission in our DFT code (265 atoms): 541 s on one H100.", "LAK transmission in our DFT code, in which at least one calculation stopped for want of memory: 928 s on 32 vCPUs (Intel Xeon).", "LAK transmission in our DFT code (265 atoms): 609 s on one H100.", "r²SCAN transmission in our DFT code, 2 runs (23 to 70 atoms): 192 to 2,308 s each on 16 vCPUs (Intel Xeon 6975P-C, Intel Xeon Platinum 8375C).", "PBEsol transmission in our DFT code, 2 runs (23 to 70 atoms): 187 to 1,564 s each on 16 vCPUs (Intel Xeon 6975P-C, Intel Xeon Platinum 8488C).", "LAK transmission in our DFT code, 2 runs (23 to 70 atoms): 253 to 1,357 s each on 16 vCPUs (Intel Xeon 6975P-C).", "r²SCAN relaxation of a bicrystal and its third vector, in our DFT code, 4 runs (36 to 61 atoms): 11 to 187 s each on 16 vCPUs (Intel Xeon 6975P-C, Intel Xeon Platinum 8259CL).", "r²SCAN transmission in our DFT code (116 atoms): 968 s on 32 vCPUs (AMD EPYC).", "PBEsol transmission in our DFT code (116 atoms): 1,936 s on 32 vCPUs (AMD EPYC 9755).", "LAK transmission in our DFT code (116 atoms): 3,065 s on 32 vCPUs (Intel Xeon)."]}